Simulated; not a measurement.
{"formula": "LiFePO4", "space_group": "Pnma", "property": "the gap in a hybrid made for molecules, with unscreened exchange at long range", "method": {"name": "a long-range corrected hybrid, starting from the crystal as relaxed in r²SCAN+U (U = 2.5 eV on Fe)", "program": "dft", "settings": {"hybrid": "LC-wPBE"}, "run_in": "LC-ωPBE", "as_run": ["The DFT code calculated the crystal as relaxed in r²SCAN+U, with no atom moved and in its magnetic order, in LC-ωPBE, which has no exact exchange at short range and 100% at long range, on PBE."], "in_general": "CAM-B3LYP (Yanai et al., 2004) and LC-ωPBE (Vydrov and Scuseria, 2006) lack a crystal's screening. Spin–orbit coupling and zero-point motion are left out. Allowing for those, in our tests CAM-B3LYP's gaps were 1 to 3 eV too wide in semiconductors and main-group oxides, and LC-ωPBE's 4 to 5, reaching 5 and 7 with partly filled d shells. CAM-B3LYP was within about 1 eV in alkali halides and alkaline-earth fluorides. The DFT code gives the levels and the moments. Our own scripts find the band edges, taking levels between the k-mesh's points from a like hybrid of shorter range."}, "notes": ["The DFT code calculated the crystal as relaxed in r²SCAN+U, with no atom moved and in its magnetic order, in LC-ωPBE, which has no exact exchange at short range and 100% at long range, on PBE."], "values": {"band_gap_by_LC-ωPBE_in_eV": 10.15}, "structure": {"cell": {"a": 10.317, "b": 6.009, "c": 4.688}, "sites": [["Li", "4a", 0, 0, 0], ["Fe", "4c", 0.2186, 0.25, 0.4716], ["P", "4c", 0.4063, 0.25, 0.9169], ["O", "4c", 0.044, 0.25, 0.7102], ["O", "4c", 0.4051, 0.25, 0.2419], ["O", "8d", 0.1651, 0.5462, 0.2843]], "relaxed_in": "r²SCAN+U (U = 2.5 eV on Fe)", "starting_structure": "a measured one from the Crystallography Open Database"}, "notes_on_the_results": {"notes": ["Band gap (LC-ωPBE): 10.15 eV, indirect, from the zone-boundary point k = (0, 0.5, 0.5) to Γ. The least direct gap is 10.18 eV, at Γ. r²SCAN+U's own gap is 3.43 eV, and its least direct gap is 3.46 eV. Here k is in the reciprocal axes of the conventional cell.", "Moments in LC-ωPBE: Fe 3.45 (3.46 before) μB, with a net moment of 0.00 μB per formula unit."]}, "run_times": {"this_calculation": ["LC-ωPBE single point (28 atoms, 16 k-points, spin-polarised): 3.4 min on 16 vCPUs (AMD EPYC).", "The DFT code, double-range-separated hybrid single point with band energies (28 atoms, 16 k-points, bands at 4 k-points, spin-polarised): 2.7 min on 16 vCPUs (AMD EPYC).", "Together these used 97 vCPU-minutes."]}}